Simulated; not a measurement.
{"material": "VPt₂ on GaSb(110)", "family": "metallic compounds on III–V and II–VI semiconductors", "design": {"semiconductor": "GaSb", "face": "(110)", "contact": "VPt2"}, "name": "VPt₂ on GaSb(110)", "semiconductor": "GaSb", "semiconductor_face": "(110)", "contact": "VPt2", "contact_structure": "relaxed from COD 1538092", "contact_space_group": "Immm", "spin": "none, so any magnetic order is left out", "terminating_element": null, "segregated_element": null, "method": "Periodic cells of alternating semiconductor and contact, each with two interfaces and its own orientation of the contact, which takes the strain. The learned potential PET-MAD chose each cell's endings and arrangement. Our DFT code then relaxed all but the semiconductor's middle in r²SCAN (PAW, 480 eV). A barrier joins r²SCAN's Fermi level to the bulk's HSE06 band edges through the electrostatic potential in that middle, with spin–orbit coupling in the valence edge. It and the interface energy are means of the cell's two interfaces. The interface energy is against the bulk semiconductor and the strained contact, whose strain energy is the learned potential's, at the chemical potentials given, which are in the middle of any range that is left free, and against the pure element for any added atoms. That with no reservoir has each cell at the potentials that favour it least, of those that the two crystals allow. A relaxation has settled once its forces are under 0.12 eV/Å and the next step promises under 0.03 eV, or once they are under 0.35 eV/Å and two steps have gained under 0.03 eV.", "check_against_measurements": {"summary": "This method failed its comparison with measurements on such contacts. Against 47 published barriers of cleanly laid contacts on III–V crystals, nearly all pure metals and two on an antimony-covered face, it was 0.30 eV off (root mean square), and 0.19 eV too low on average. The difference between two contacts on one crystal was 0.22 eV off, which is worse than the 0.17 eV of predicting none, though the difference between two semiconductors under one metal did beat that. These compounds, the ordered alloys and interface energies are unchecked. So these values are this method's, and aren't known to be a real contact's.", "properties": {}}, "notes": ["every interface is clean and at 0 K; the search lets the outer 3 to 4 Å of each crystal mix, which for a reactive metal can take up most or all of the contact, as that may be only 11 Å thick", "the search is short and can miss the lowest arrangement, and the barriers have no image lowering or band bending", "the k-mesh is shifted to leave out the zone's centre, so states at a band's very edge aren't sampled; a negative barrier means that the Fermi level lies in the band, and its size is rough", "VASP supplied the band edges' small steps from the k-mesh to the true extrema, and the spin–orbit shift"], "caution": "Some of these results are doubtful; see the notes after them.", "electron_barrier_eV": 0.51, "hole_barrier_eV": 0.02, "hse06_band_gap_eV": 0.54, "interface_energy_J_per_m2": 0.5, "interface_energy_with_no_reservoir_J_per_m2": 1.08, "values_are": "means over the cells", "cells_without_a_result": 0, "barrier_standard_error_eV": 0.1, "barrier_standard_error_is": "from the 0.14 eV by which such a contact's cells usually scatter", "chemical_potentials_against_the_elements_eV": {"Ga": -0.23, "Sb": -0.23, "V": -0.9, "Pt": -0.45}, "cells": [{"contact_face": "(001)", "contact_strains_percent": [-1.1, -2.4], "area_angstrom2": 79.8, "formula": "Ga38Pt59Sb36V24", "electron_barrier_eV": 0.46, "hole_barrier_eV": 0.08, "interface_energy_J_per_m2": 0.49, "depth_of_the_deepest_atom_whose_bonding_differs_from_the_bulks_angstrom": 4.2, "k_mesh": [4, 4, 1], "largest_force_eV_per_angstrom": 0.091, "relaxation_settled": true, "thickest_mixed_layer_angstrom": 3.0, "contact_atoms": 83, "contact_atoms_over_3.6_angstrom_from_the_semiconductors": 47, "structure_from_the_learned_potential": {"lattice_angstrom": [[4.336, 6.132, 0.0], [-8.672, 6.132, 0.0], [3.466, 1.262, 40.571]], "species": ["V", "V", "V", "V", "V", "V", "V", "V", "Ga", "Pt", "Pt", "Pt", "Pt", "Pt", "Pt", "Pt", "Pt", "Ga", "Pt", "Ga", "Ga", "Ga", "Sb", "Pt", "Sb", "Pt", "Pt", "Pt", "Sb", "Ga", "Sb", "Sb", "Sb", "Ga", "Sb", "Sb", "Ga", "Ga", "Ga", "Sb", "Sb", "Sb", "Sb", "Ga", "Ga", "Ga", "Sb", "Sb", "Sb", "Ga", "Ga", "Ga", "Sb", "Sb", "Sb", "Ga", "Ga", "Ga", "Sb", "Sb", "Sb", "Ga", "Ga", "Ga", "Sb", "Sb", "Sb", "Ga", "Ga", "Ga", "Sb", "Sb", "Sb", "Ga", "Ga", "Ga", "Sb", "Ga", "Ga", "Sb", "Ga", "Sb", "Ga", "Sb", "Ga", "Ga", "Sb", "Sb", "Pt", "Sb", "Pt", "Pt", "Sb", "Ga", "Ga", "Sb", "Pt", "Ga", "Ga", "Pt", "Pt", "Pt", "Pt", "Pt", "Pt", "Pt", "Pt", "Pt", "Pt", "V", "V", "V", "V", "V", "V", "V", "V", "Pt", "Pt", "Pt", "Pt", "Pt", "Pt", "Pt", "Pt", "Pt", "Pt", "Pt", "Pt", "Pt", "Pt", "Pt", "Pt", "V", "V", "V", "V", "V", "V", "V", "V", "Pt", "Pt", "Pt", "Pt", "Pt", "Pt", "Pt", "Pt", "Pt", "Pt", "Pt", "Pt", "Pt", "Pt", "Pt", "Pt"], "cartesian_positions_angstrom": [[-4.361, 11.173, -15.924], [-0.06, 3.481, -15.898], [-2.24, 5.027, -15.905], [-2.186, 9.613, -15.878], [-4.427, 6.505, -15.887], [2.057, 6.6, -15.782], [-6.633, 8.07, -15.808], [-0.039, 8.04, -15.718], [-4.388, 8.862, -14.483], [-4.333, 4.257, -14.44], [-2.375, 7.364, -14.387], [-6.619, 5.684, -14.387], [2.325, 4.39, -14.357], [-0.221, 5.591, -14.326], [-0.14, 1.138, -14.295], [-2.128, 2.875, -14.297], [-6.334, 8.062, -13.065], [0.318, 3.417, -13.044], [-0.038, 7.944, -12.889], [-4.306, 6.236, -12.944], [-4.278, 11.325, -12.873], [-1.849, 9.73, -12.772], [2.364, 7.184, -12.074], [-3.132, 4.084, -11.837], [-1.027, 5.724, -11.684], [-2.748, 7.734, -11.653], [-6.465, 5.785, -11.473], [2.542, 4.408, -11.427], [-5.215, 8.109, -10.655], [-1.779, 2.924, -10.051], [-4.725, 4.588, -9.816], [-4.02, 11.055, -9.777], [0.542, 4.289, -9.634], [-2.334, 8.925, -9.556], [-6.512, 7.887, -7.709], [-2.2, 1.631, -7.686], [0.092, 6.062, -7.64], [-4.475, 6.136, -7.575], [0.027, 0.183, -7.513], [-2.185, 7.464, -7.444], [-4.336, 4.599, -5.42], [-4.336, 10.731, -5.42], [0.0, 4.599, -5.42], [-2.168, 9.198, -5.42], [-6.504, 9.198, -5.42], [-2.168, 3.066, -5.42], [-2.168, 7.665, -3.252], [-6.504, 7.665, -3.252], [-2.168, 1.533, -3.252], [-4.336, 6.132, -3.252], [-4.336, 12.264, -3.252], [0.0, 6.132, -3.252], [-4.336, 4.599, -1.084], [-4.336, 10.731, -1.084], [0.0, 4.599, -1.084], [-2.168, 9.198, -1.084], [-6.504, 9.198, -1.084], [-2.168, 3.066, -1.084], [-2.168, 7.665, 1.084], [-6.504, 7.665, 1.084], [-2.168, 1.533, 1.084], [-4.336, 6.132, 1.084], [4.336, 6.132, 1.084], [0.0, 6.132, 1.084], [-4.336, 4.599, 3.252], [-4.336, 10.731, 3.252], [0.0, 4.599, 3.252], [-2.168, 9.198, 3.252], [-6.504, 9.198, 3.252], [-2.168, 3.066, 3.252], [-2.168, 7.665, 5.42], [-6.504, 7.665, 5.42], [-2.168, 1.533, 5.42], [-4.336, 6.132, 5.42], [4.336, 6.132, 5.42], [0.0, 6.132, 5.42], [-4.295, 4.583, 7.502], [-2.15, 9.237, 7.578], [2.114, 3.02, 7.632], [-0.002, 4.616, 7.634], [-2.131, 3.034, 7.647], [-4.362, 10.715, 7.62], [-4.272, 6.401, 9.393], [-2.038, 7.766, 9.788], [0.022, 6.075, 9.879], [4.097, 5.962, 9.896], [-2.202, 1.571, 9.935], [-6.28, 7.969, 10.05], [-4.525, 9.776, 10.945], [-4.447, 4.749, 11.447], [-7.214, 5.905, 11.627], [-1.965, 9.192, 11.968], [-0.241, 4.496, 12.188], [-2.038, 2.28, 12.616], [-3.996, 8.062, 12.695], [-5.183, 10.911, 13.198], [-2.681, 4.636, 13.257], [-0.792, 7.659, 13.425], [-7.304, 7.668, 13.413], [1.307, 6.239, 13.469], [-5.206, 6.159, 13.54], [-1.164, 9.863, 14.808], [1.03, 3.707, 14.754], [-0.79, 1.222, 14.779], [-2.97, 7.192, 14.883], [-5.233, 8.677, 14.864], [-7.538, 5.434, 14.878], [-3.144, 2.465, 14.961], [-0.892, 5.526, 15.007], [-3.155, 4.777, 16.204], [1.276, 6.28, 16.278], [-5.244, 6.251, 16.245], [3.354, 4.769, 16.314], [-1.004, 3.259, 16.415], [1.283, 1.627, 16.382], [-0.903, 7.784, 16.445], [-3.121, 9.351, 16.417], [-0.942, 5.514, 17.668], [-3.106, 2.454, 17.66], [-3.129, 7.029, 17.629], [-5.263, 4.005, 17.599], [-5.284, 8.57, 17.608], [-7.44, 5.514, 17.616], [1.225, 3.982, 17.564], [-0.936, 0.916, 17.587], [-3.11, 4.75, 19.204], [-0.944, 7.82, 19.19], [-5.282, 6.284, 19.201], [-3.109, 9.345, 19.175], [1.227, 1.688, 19.18], [3.392, 4.742, 19.172], [-0.932, 3.215, 19.182], [1.23, 6.277, 19.189], [-5.281, 3.982, 20.521], [-3.109, 7.049, 20.544], [-7.453, 5.516, 20.531], [-5.279, 8.583, 20.54], [-0.934, 0.908, 20.532], [1.233, 3.98, 20.544], [-3.099, 2.44, 20.531], [-0.935, 5.51, 20.538], [-3.123, 4.735, 21.9], [-0.928, 7.822, 21.898], [-5.285, 6.271, 21.902], [-3.105, 9.36, 21.89], [1.227, 1.678, 21.9], [3.398, 4.757, 21.902], [-0.944, 3.204, 21.882], [1.238, 6.286, 21.908], [-5.291, 3.969, 23.49], [-3.102, 7.061, 23.436], [-7.44, 5.52, 23.497], [-5.285, 8.583, 23.472], [-0.924, 0.936, 23.491], [1.217, 3.97, 23.479], [-3.097, 2.461, 23.477], [-0.945, 5.488, 23.427]]}, "structure_relaxed_in_r2scan": {"lattice_angstrom": [[4.336, 6.132, 0.0], [-8.672, 6.132, 0.0], [3.462, 1.26, 40.506]], "species": ["V", "V", "V", "V", "V", "V", "V", "V", "Ga", "Pt", "Pt", "Pt", "Pt", "Pt", "Pt", "Pt", "Pt", "Ga", "Pt", "Ga", "Ga", "Ga", "Sb", "Pt", "Sb", "Pt", "Pt", "Pt", "Sb", "Ga", "Sb", "Sb", "Sb", "Ga", "Sb", "Sb", "Ga", "Ga", "Ga", "Sb", "Sb", "Sb", "Sb", "Ga", "Ga", "Ga", "Sb", "Sb", "Sb", "Ga", "Ga", "Ga", "Sb", "Sb", "Sb", "Ga", "Ga", "Ga", "Sb", "Sb", "Sb", "Ga", "Ga", "Ga", "Sb", "Sb", "Sb", "Ga", "Ga", "Ga", "Sb", "Sb", "Sb", "Ga", "Ga", "Ga", "Sb", "Ga", "Ga", "Sb", "Ga", "Sb", "Ga", "Sb", "Ga", "Ga", "Sb", "Sb", "Pt", "Sb", "Pt", "Pt", "Sb", "Ga", "Ga", "Sb", "Pt", "Ga", "Ga", "Pt", "Pt", "Pt", "Pt", "Pt", "Pt", "Pt", "Pt", "Pt", "Pt", "V", "V", "V", "V", "V", "V", "V", "V", "Pt", "Pt", "Pt", "Pt", "Pt", "Pt", "Pt", "Pt", "Pt", "Pt", "Pt", "Pt", "Pt", "Pt", "Pt", "Pt", "V", "V", "V", "V", "V", "V", "V", "V", "Pt", "Pt", "Pt", "Pt", "Pt", "Pt", "Pt", "Pt", "Pt", "Pt", "Pt", "Pt", "Pt", "Pt", "Pt", "Pt"], "cartesian_positions_angstrom": [[-4.355, 11.16, -15.895], [-0.08, 3.499, -15.883], [-2.238, 5.028, -15.869], [-2.215, 9.63, -15.871], [-4.38, 6.51, -15.849], [2.07, 6.603, -15.729], [-6.612, 8.071, -15.782], [-0.037, 8.05, -15.702], [-4.378, 8.85, -14.433], [-4.332, 4.241, -14.432], [-2.336, 7.382, -14.393], [-6.612, 5.67, -14.394], [2.318, 4.376, -14.358], [-0.226, 5.61, -14.29], [-0.141, 1.123, -14.29], [-2.083, 2.937, -14.244], [-6.352, 8.055, -13.069], [0.315, 3.418, -13.09], [0.022, 7.992, -12.934], [-4.327, 6.254, -12.958], [-4.289, 11.299, -12.885], [-1.835, 9.731, -12.762], [2.392, 7.188, -12.04], [-3.127, 4.145, -11.795], [-0.98, 5.804, -11.668], [-2.743, 7.737, -11.673], [-6.497, 5.776, -11.503], [2.479, 4.383, -11.469], [-5.236, 8.056, -10.63], [-1.796, 2.942, -10.029], [-4.745, 4.605, -9.798], [-4.061, 11.044, -9.8], [0.56, 4.214, -9.58], [-2.358, 8.938, -9.563], [-6.54, 7.864, -7.699], [-2.226, 1.639, -7.683], [0.081, 6.048, -7.631], [-4.476, 6.137, -7.564], [-0.017, 0.169, -7.529], [-2.19, 7.461, -7.448], [-4.336, 4.599, -5.42], [-4.336, 10.731, -5.42], [0.0, 4.599, -5.42], [-2.168, 9.198, -5.42], [-6.504, 9.198, -5.42], [-2.168, 3.066, -5.42], [-2.168, 7.665, -3.252], [-6.504, 7.665, -3.252], [-2.168, 1.533, -3.252], [-4.336, 6.132, -3.252], [-4.336, 12.264, -3.252], [0.0, 6.132, -3.252], [-4.336, 4.599, -1.084], [-4.336, 10.731, -1.084], [0.0, 4.599, -1.084], [-2.168, 9.198, -1.084], [-6.504, 9.198, -1.084], [-2.168, 3.066, -1.084], [-2.168, 7.665, 1.084], [-6.504, 7.665, 1.084], [-2.168, 1.533, 1.084], [-4.336, 6.132, 1.084], [4.336, 6.132, 1.084], [0.0, 6.132, 1.084], [-4.336, 4.599, 3.252], [-4.336, 10.731, 3.252], [0.0, 4.599, 3.252], [-2.168, 9.198, 3.252], [-6.504, 9.198, 3.252], [-2.168, 3.066, 3.252], [-2.168, 7.665, 5.42], [-6.504, 7.665, 5.42], [-2.168, 1.533, 5.42], [-4.336, 6.132, 5.42], [4.336, 6.132, 5.42], [0.0, 6.132, 5.42], [-4.316, 4.595, 7.518], [-2.161, 9.229, 7.582], [2.078, 3.0, 7.643], [-0.013, 4.63, 7.644], [-2.145, 3.04, 7.65], [-4.385, 10.684, 7.604], [-4.307, 6.422, 9.401], [-2.061, 7.768, 9.804], [0.013, 6.083, 9.915], [4.075, 5.938, 9.878], [-2.204, 1.563, 9.94], [-6.288, 8.031, 10.125], [-4.501, 9.812, 10.986], [-4.414, 4.744, 11.448], [-7.217, 5.929, 11.613], [-1.946, 9.196, 11.973], [-0.234, 4.453, 12.192], [-2.053, 2.293, 12.603], [-3.959, 8.028, 12.686], [-5.153, 10.94, 13.22], [-2.672, 4.624, 13.298], [-0.798, 7.677, 13.471], [-7.282, 7.664, 13.434], [1.293, 6.236, 13.422], [-5.202, 6.15, 13.542], [-1.13, 9.868, 14.81], [1.042, 3.721, 14.751], [-0.788, 1.19, 14.748], [-2.963, 7.191, 14.88], [-5.206, 8.69, 14.865], [-7.507, 5.436, 14.915], [-3.121, 2.432, 14.98], [-0.869, 5.528, 15.014], [-3.111, 4.765, 16.145], [1.279, 6.277, 16.272], [-5.253, 6.274, 16.233], [3.389, 4.747, 16.342], [-0.993, 3.253, 16.379], [1.26, 1.648, 16.361], [-0.909, 7.795, 16.44], [-3.094, 9.346, 16.405], [-0.936, 5.512, 17.667], [-3.098, 2.452, 17.657], [-3.137, 7.008, 17.616], [-5.234, 4.032, 17.584], [-5.284, 8.566, 17.594], [-7.428, 5.523, 17.62], [1.235, 3.988, 17.559], [-0.94, 0.904, 17.576], [-3.103, 4.753, 19.207], [-0.939, 7.819, 19.161], [-5.271, 6.287, 19.206], [-3.099, 9.338, 19.14], [1.234, 1.688, 19.157], [3.399, 4.738, 19.158], [-0.927, 3.212, 19.156], [1.237, 6.273, 19.183], [-5.274, 3.979, 20.489], [-3.104, 7.05, 20.516], [-7.443, 5.511, 20.5], [-5.279, 8.587, 20.519], [-0.927, 0.911, 20.499], [1.23, 3.981, 20.514], [-3.103, 2.444, 20.501], [-0.925, 5.509, 20.517], [-3.115, 4.74, 21.89], [-0.924, 7.817, 21.87], [-5.28, 6.276, 21.893], [-3.107, 9.358, 21.853], [1.23, 1.679, 21.872], [3.4, 4.759, 21.883], [-0.939, 3.198, 21.845], [1.248, 6.284, 21.891], [-5.299, 3.963, 23.451], [-3.089, 7.078, 23.411], [-7.442, 5.516, 23.465], [-5.28, 8.582, 23.449], [-0.906, 0.948, 23.475], [1.209, 3.949, 23.461], [-3.094, 2.462, 23.431], [-0.943, 5.489, 23.391]]}}, {"contact_face": "(001)", "contact_strains_percent": [-2.6, -3.9], "area_angstrom2": 106.4, "formula": "Ga50Pt83Sb48V33", "electron_barrier_eV": 0.57, "hole_barrier_eV": -0.03, "interface_energy_J_per_m2": 0.52, "rough_electron_barriers_at_the_semiconductors_upper_and_lower_faces_from_the_field_in_its_middle_eV": [0.7, 0.44], "depth_of_the_deepest_atom_whose_bonding_differs_from_the_bulks_angstrom": 4.3, "k_mesh": [4, 2, 1], "largest_force_eV_per_angstrom": 0.047, "relaxation_settled": true, "thickest_mixed_layer_angstrom": 3.7, "contact_atoms": 116, "contact_atoms_over_3.6_angstrom_from_the_semiconductors": 63, "structure_from_the_learned_potential": {"lattice_angstrom": [[8.672, 0.0, 0.0], [0.0, 12.264, 0.0], [0.482, 5.567, 40.822]], "species": ["V", "V", "V", "V", "V", "V", "V", "V", "V", "V", "V", "Pt", "Pt", "Pt", "Pt", "Pt", "Pt", "Pt", "Pt", "Pt", "Pt", "Sb", "Pt", "Ga", "Ga", "Ga", "Ga", "Ga", "Ga", "Ga", "Pt", "Pt", "Sb", "Sb", "Pt", "Pt", "Sb", "Pt", "Pt", "Pt", "Sb", "Pt", "Ga", "Sb", "Sb", "Ga", "Sb", "Ga", "Ga", "Ga", "Sb", "Ga", "Sb", "Sb", "Sb", "Sb", "Sb", "Sb", "Sb", "Ga", "Ga", "Ga", "Ga", "Sb", "Sb", "Sb", "Sb", "Ga", "Ga", "Ga", "Ga", "Sb", "Sb", "Sb", "Sb", "Ga", "Ga", "Ga", "Ga", "Sb", "Sb", "Sb", "Sb", "Ga", "Ga", "Ga", "Ga", "Sb", "Sb", "Sb", "Sb", "Ga", "Ga", "Ga", "Ga", "Sb", "Sb", "Sb", "Sb", "Ga", "Ga", "Ga", "Ga", "Ga", "Sb", "Sb", "Sb", "Ga", "Ga", "Ga", "Sb", "Ga", "Sb", "Ga", "Sb", "Sb", "Ga", "Pt", "Sb", "Ga", "Sb", "Pt", "Pt", "Pt", "Ga", "Sb", "Pt", "Ga", "Ga", "Sb", "Ga", "Pt", "Sb", "Pt", "Ga", "Pt", "Pt", "Pt", "Pt", "Pt", "Pt", "Pt", "Pt", "Pt", "Pt", "Pt", "Pt", "Pt", "V", "V", "V", "V", "V", "V", "V", "V", "V", "V", "V", "Pt", "Pt", "Pt", "Pt", "Pt", "Pt", "Pt", "Pt", "Pt", "Pt", "Pt", "Pt", "Pt", "Pt", "Pt", "Pt", "Pt", "Pt", "Pt", "Pt", "Pt", "Pt", "V", "V", "V", "V", "V", "V", "V", "V", "V", "V", "V", "Pt", "Pt", "Pt", "Pt", "Pt", "Pt", "Pt", "Pt", "Pt", "Pt", "Pt", "Pt", "Pt", "Pt", "Pt", "Pt", "Pt", "Pt", "Pt", "Pt", "Pt", "Pt"], "cartesian_positions_angstrom": [[0.956, 6.882, -16.14], [0.22, 11.197, -16.119], [8.152, 3.47, -16.022], [3.452, 5.678, -16.127], [5.786, 4.574, -16.053], [6.453, 0.169, -15.961], [7.318, 7.972, -16.037], [2.674, 10.023, -16.036], [4.971, 8.974, -15.979], [1.806, 2.379, -15.686], [4.118, 1.296, -15.687], [6.969, 10.25, -14.565], [4.546, 11.242, -14.554], [1.433, 4.969, -14.494], [2.94, 7.645, -14.475], [6.272, 2.557, -14.387], [0.698, 9.103, -14.481], [3.898, 3.804, -14.406], [8.402, 0.865, -14.4], [5.379, 6.455, -14.237], [1.935, 11.668, -14.306], [8.024, 6.533, -13.849], [2.446, 1.784, -13.247], [0.087, 3.173, -13.452], [4.884, 8.94, -13.325], [4.828, 1.083, -12.977], [3.232, 5.739, -12.731], [5.741, 4.356, -12.61], [8.051, 9.809, -12.347], [1.863, 8.233, -12.184], [5.857, 11.17, -12.108], [1.755, 3.991, -11.719], [7.803, 0.678, -11.805], [2.239, 11.526, -11.694], [7.627, 3.282, -11.257], [8.236, 7.525, -11.39], [5.489, 7.233, -11.048], [3.812, 9.362, -11.078], [4.176, 0.733, -10.59], [4.228, 4.967, -10.439], [0.165, 5.293, -10.155], [8.704, 11.048, -10.113], [2.773, 2.722, -9.98], [5.636, 2.79, -9.713], [5.598, 10.773, -9.544], [8.083, 8.786, -9.318], [2.309, 9.948, -8.94], [4.322, 5.805, -8.05], [-0.021, 12.142, -7.828], [8.632, 6.062, -7.579], [2.052, 1.62, -7.636], [4.152, -0.008, -7.654], [6.475, 7.611, -7.544], [2.201, 7.51, -7.478], [6.446, 1.407, -7.377], [0.0, 10.731, -5.42], [0.0, 4.599, -5.42], [4.336, 10.731, -5.42], [4.336, 4.599, -5.42], [2.168, 3.066, -5.42], [2.168, 9.198, -5.42], [6.504, 3.066, -5.42], [6.504, 9.198, -5.42], [2.168, 1.533, -3.252], [2.168, 7.665, -3.252], [6.504, 1.533, -3.252], [6.504, 7.665, -3.252], [4.336, 6.132, -3.252], [4.336, 0.0, -3.252], [0.0, 6.132, -3.252], [0.0, 0.0, -3.252], [4.336, 4.599, -1.084], [4.336, 10.731, -1.084], [0.0, 4.599, -1.084], [0.0, 10.731, -1.084], [6.504, 9.198, -1.084], [6.504, 3.066, -1.084], [2.168, 9.198, -1.084], [2.168, 3.066, -1.084], [6.504, 7.665, 1.084], [6.504, 1.533, 1.084], [2.168, 7.665, 1.084], [2.168, 1.533, 1.084], [0.0, 0.0, 1.084], [0.0, 6.132, 1.084], [4.336, 0.0, 1.084], [4.336, 6.132, 1.084], [0.0, 10.731, 3.252], [0.0, 4.599, 3.252], [4.336, 10.731, 3.252], [4.336, 4.599, 3.252], [2.168, 3.066, 3.252], [2.168, 9.198, 3.252], [6.504, 3.066, 3.252], [6.504, 9.198, 3.252], [2.168, 1.533, 5.42], [2.168, 7.665, 5.42], [6.504, 1.533, 5.42], [6.504, 7.665, 5.42], [4.336, 6.132, 5.42], [4.336, 0.0, 5.42], [0.0, 6.132, 5.42], [0.0, 0.0, 5.42], [6.265, 9.354, 7.411], [0.075, 4.615, 7.456], [4.47, 4.438, 7.504], [8.569, 10.62, 7.556], [2.278, 9.282, 7.586], [2.23, 3.066, 7.615], [6.714, 2.916, 7.761], [4.276, 11.002, 7.832], [-0.041, 6.389, 9.397], [6.259, 7.648, 9.459], [7.928, 12.09, 9.665], [1.445, 1.558, 9.718], [2.313, 7.604, 9.738], [4.329, 5.71, 9.796], [7.434, 2.196, 10.028], [4.773, 1.936, 10.616], [4.916, 9.589, 11.06], [7.697, 4.603, 11.119], [4.9, 4.347, 11.81], [6.762, 0.402, 12.046], [2.727, 8.812, 12.031], [7.02, 7.968, 12.085], [0.458, 11.303, 12.154], [2.273, 1.201, 12.201], [8.56, 2.155, 12.505], [1.294, 6.838, 12.625], [4.346, 6.791, 13.081], [2.868, 3.543, 13.014], [6.204, 10.221, 13.101], [3.776, 11.396, 13.185], [0.653, 4.534, 13.246], [5.577, 2.279, 13.301], [0.164, 8.995, 13.284], [6.796, 5.76, 13.314], [8.325, 11.429, 14.776], [4.903, 4.286, 14.781], [3.564, 1.436, 14.786], [4.226, 8.941, 14.769], [1.06, 2.168, 14.801], [7.348, 3.277, 14.821], [5.937, 0.227, 14.82], [2.678, 5.702, 14.835], [1.98, 10.211, 14.864], [6.641, 7.977, 14.845], [0.293, 6.797, 14.938], [0.674, 4.519, 16.197], [6.253, 10.179, 16.155], [6.98, 5.643, 16.183], [-0.066, 9.073, 16.197], [3.913, 11.305, 16.246], [4.667, 6.77, 16.252], [1.547, 12.365, 16.324], [2.273, 7.924, 16.299], [3.0, 3.461, 16.337], [7.84, 1.214, 16.372], [5.467, 2.313, 16.413], [4.285, 9.062, 17.524], [5.84, 12.345, 17.607], [3.474, 1.218, 17.601], [5.04, 4.577, 17.565], [6.633, 7.926, 17.552], [8.199, 11.233, 17.579], [7.422, 3.482, 17.61], [0.293, 6.776, 17.604], [1.907, 10.146, 17.593], [1.105, 2.339, 17.616], [2.66, 5.676, 17.58], [6.223, 10.126, 19.208], [7.806, 1.221, 19.2], [5.45, 2.343, 19.198], [7.014, 5.69, 19.202], [-0.08, 9.022, 19.192], [1.494, 12.365, 19.197], [0.716, 4.571, 19.217], [2.293, 7.92, 19.153], [3.861, 11.248, 19.208], [3.087, 3.459, 19.199], [4.657, 6.814, 19.15], [8.187, 11.24, 20.545], [1.119, 2.347, 20.569], [7.431, 3.47, 20.574], [0.317, 6.806, 20.514], [1.886, 10.119, 20.554], [3.473, 1.222, 20.568], [2.7, 5.692, 20.516], [4.248, 9.01, 20.547], [5.829, 12.364, 20.567], [5.07, 4.577, 20.557], [6.615, 7.909, 20.542], [6.212, 10.104, 21.953], [7.806, 1.218, 21.912], [5.442, 2.357, 21.92], [7.036, 5.721, 21.941], [-0.092, 8.998, 21.94], [1.493, 12.338, 21.912], [0.749, 4.65, 21.951], [2.271, 7.876, 21.904], [3.858, 11.21, 21.938], [3.095, 3.514, 21.938], [4.642, 6.784, 21.899], [8.207, 11.248, 23.538], [1.108, 2.358, 23.443], [7.394, 3.478, 23.504], [0.341, 6.831, 23.654], [1.892, 10.112, 23.576], [3.48, 1.199, 23.482], [2.713, 5.764, 23.736], [4.222, 8.945, 23.606], [5.867, 12.376, 23.53], [5.035, 4.607, 23.561], [6.6, 7.882, 23.608]]}, "structure_relaxed_in_r2scan": {"lattice_angstrom": [[8.672, 0.0, 0.0], [0.0, 12.264, 0.0], [0.508, 5.59, 40.808]], "species": ["V", "V", "V", "V", "V", "V", "V", "V", "V", "V", "V", "Pt", "Pt", "Pt", "Pt", "Pt", "Pt", "Pt", "Pt", "Pt", "Pt", "Sb", "Pt", "Ga", "Ga", "Ga", "Ga", "Ga", "Ga", "Ga", "Pt", "Pt", "Sb", "Sb", "Pt", "Pt", "Sb", "Pt", "Pt", "Pt", "Sb", "Pt", "Ga", "Sb", "Sb", "Ga", "Sb", "Ga", "Ga", "Ga", "Sb", "Ga", "Sb", "Sb", "Sb", "Sb", "Sb", "Sb", "Sb", "Ga", "Ga", "Ga", "Ga", "Sb", "Sb", "Sb", "Sb", "Ga", "Ga", "Ga", "Ga", "Sb", "Sb", "Sb", "Sb", "Ga", "Ga", "Ga", "Ga", "Sb", "Sb", "Sb", "Sb", "Ga", "Ga", "Ga", "Ga", "Sb", "Sb", "Sb", "Sb", "Ga", "Ga", "Ga", "Ga", "Sb", "Sb", "Sb", "Sb", "Ga", "Ga", "Ga", "Ga", "Ga", "Sb", "Sb", "Sb", "Ga", "Ga", "Ga", "Sb", "Ga", "Sb", "Ga", "Sb", "Sb", "Ga", "Pt", "Sb", "Ga", "Sb", "Pt", "Pt", "Pt", "Ga", "Sb", "Pt", "Ga", "Ga", "Sb", "Ga", "Pt", "Sb", "Pt", "Ga", "Pt", "Pt", "Pt", "Pt", "Pt", "Pt", "Pt", "Pt", "Pt", "Pt", "Pt", "Pt", "Pt", "V", "V", "V", "V", "V", "V", "V", "V", "V", "V", "V", "Pt", "Pt", "Pt", "Pt", "Pt", "Pt", "Pt", "Pt", "Pt", "Pt", "Pt", "Pt", "Pt", "Pt", "Pt", "Pt", "Pt", "Pt", "Pt", "Pt", "Pt", "Pt", "V", "V", "V", "V", "V", "V", "V", "V", "V", "V", "V", "Pt", "Pt", "Pt", "Pt", "Pt", "Pt", "Pt", "Pt", "Pt", "Pt", "Pt", "Pt", "Pt", "Pt", "Pt", "Pt", "Pt", "Pt", "Pt", "Pt", "Pt", "Pt"], "cartesian_positions_angstrom": [[0.938, 6.825, -16.153], [0.251, 11.182, -16.122], [8.112, 3.449, -16.004], [3.435, 5.637, -16.12], [5.729, 4.558, -16.068], [6.48, 0.121, -15.976], [7.321, 7.918, -16.07], [2.631, 10.059, -16.102], [4.943, 9.0, -16.046], [1.788, 2.302, -15.546], [4.112, 1.246, -15.622], [6.975, 10.175, -14.614], [4.547, 11.18, -14.599], [1.395, 4.919, -14.494], [2.968, 7.636, -14.537], [6.257, 2.559, -14.415], [0.749, 9.123, -14.512], [3.866, 3.767, -14.405], [8.358, 0.839, -14.389], [5.4, 6.4, -14.132], [2.004, 11.826, -14.405], [8.053, 6.558, -13.85], [2.42, 1.85, -13.081], [0.031, 3.138, -13.408], [4.898, 8.92, -13.372], [4.81, 1.058, -13.025], [3.23, 5.689, -12.772], [5.753, 4.305, -12.634], [8.038, 9.807, -12.401], [1.89, 8.254, -12.251], [5.842, 11.18, -12.182], [1.635, 4.09, -11.679], [7.792, 0.672, -11.782], [2.212, 11.54, -11.783], [7.609, 3.293, -11.172], [8.274, 7.566, -11.384], [5.484, 7.201, -11.181], [3.812, 9.368, -11.102], [4.101, 0.786, -10.656], [4.112, 4.984, -10.413], [0.074, 5.367, -10.088], [8.73, 11.001, -10.129], [2.704, 2.756, -10.004], [5.556, 2.849, -9.725], [5.564, 10.825, -9.609], [7.925, 8.818, -9.319], [2.336, 9.922, -8.97], [4.352, 5.807, -8.024], [-0.042, 12.133, -7.867], [8.664, 6.101, -7.521], [2.043, 1.61, -7.661], [4.176, 0.005, -7.617], [6.473, 7.578, -7.507], [2.24, 7.507, -7.497], [6.444, 1.441, -7.406], [0.0, 10.731, -5.42], [0.0, 4.599, -5.42], [4.336, 10.731, -5.42], [4.336, 4.599, -5.42], [2.168, 3.066, -5.42], [2.168, 9.198, -5.42], [6.504, 3.066, -5.42], [6.504, 9.198, -5.42], [2.168, 1.533, -3.252], [2.168, 7.665, -3.252], [6.504, 1.533, -3.252], [6.504, 7.665, -3.252], [4.336, 6.132, -3.252], [4.336, 0.0, -3.252], [0.0, 6.132, -3.252], [0.0, 0.0, -3.252], [4.336, 4.599, -1.084], [4.336, 10.731, -1.084], [0.0, 4.599, -1.084], [0.0, 10.731, -1.084], [6.504, 9.198, -1.084], [6.504, 3.066, -1.084], [2.168, 9.198, -1.084], [2.168, 3.066, -1.084], [6.504, 7.665, 1.084], [6.504, 1.533, 1.084], [2.168, 7.665, 1.084], [2.168, 1.533, 1.084], [0.0, 0.0, 1.084], [0.0, 6.132, 1.084], [4.336, 0.0, 1.084], [4.336, 6.132, 1.084], [0.0, 10.731, 3.252], [0.0, 4.599, 3.252], [4.336, 10.731, 3.252], [4.336, 4.599, 3.252], [2.168, 3.066, 3.252], [2.168, 9.198, 3.252], [6.504, 3.066, 3.252], [6.504, 9.198, 3.252], [2.168, 1.533, 5.42], [2.168, 7.665, 5.42], [6.504, 1.533, 5.42], [6.504, 7.665, 5.42], [4.336, 6.132, 5.42], [4.336, 0.0, 5.42], [0.0, 6.132, 5.42], [0.0, 0.0, 5.42], [6.274, 9.33, 7.44], [0.063, 4.59, 7.44], [4.447, 4.452, 7.491], [8.556, 10.652, 7.597], [2.282, 9.301, 7.589], [2.223, 3.055, 7.617], [6.654, 2.925, 7.758], [4.29, 11.019, 7.84], [0.026, 6.378, 9.361], [6.309, 7.61, 9.502], [7.709, 12.158, 9.623], [1.326, 1.547, 9.702], [2.364, 7.579, 9.701], [4.361, 5.679, 9.806], [7.315, 2.263, 10.062], [4.692, 1.89, 10.629], [4.914, 9.684, 11.038], [7.819, 4.646, 11.14], [4.944, 4.3, 11.808], [6.746, 0.382, 12.04], [2.735, 8.788, 12.006], [6.97, 8.013, 12.114], [0.4, 11.334, 12.185], [2.268, 1.192, 12.127], [8.563, 2.162, 12.519], [1.283, 6.83, 12.608], [4.345, 6.759, 13.011], [2.924, 3.502, 13.029], [6.193, 10.229, 13.183], [3.7, 11.314, 13.175], [0.713, 4.534, 13.286], [5.618, 2.261, 13.345], [0.187, 8.984, 13.281], [6.803, 5.77, 13.323], [8.336, 11.379, 14.796], [4.959, 4.338, 14.811], [3.552, 1.383, 14.767], [4.226, 8.886, 14.77], [1.077, 2.188, 14.815], [7.384, 3.312, 14.828], [5.946, 0.189, 14.832], [2.72, 5.724, 14.845], [1.982, 10.168, 14.914], [6.671, 7.969, 14.871], [0.332, 6.808, 14.943], [0.71, 4.519, 16.193], [6.251, 10.156, 16.136], [6.984, 5.654, 16.144], [-0.046, 9.061, 16.216], [3.919, 11.302, 16.229], [4.682, 6.773, 16.294], [1.533, 12.354, 16.297], [2.286, 7.908, 16.323], [3.048, 3.446, 16.296], [7.84, 1.22, 16.328], [5.479, 2.301, 16.36], [4.31, 9.081, 17.524], [5.848, 12.34, 17.592], [3.483, 1.208, 17.573], [5.058, 4.553, 17.569], [6.65, 7.928, 17.564], [8.207, 11.236, 17.578], [7.439, 3.478, 17.591], [0.302, 6.747, 17.615], [1.928, 10.16, 17.616], [1.121, 2.34, 17.596], [2.67, 5.638, 17.584], [6.238, 10.136, 19.215], [7.819, 1.224, 19.189], [5.457, 2.326, 19.194], [7.024, 5.669, 19.208], [-0.07, 9.024, 19.186], [1.508, 12.377, 19.199], [0.717, 4.537, 19.234], [2.304, 7.915, 19.112], [3.882, 11.271, 19.228], [3.089, 3.43, 19.202], [4.672, 6.808, 19.11], [8.188, 11.237, 20.536], [1.133, 2.333, 20.588], [7.436, 3.462, 20.576], [0.337, 6.802, 20.476], [1.895, 10.118, 20.517], [3.479, 1.215, 20.595], [2.703, 5.688, 20.465], [4.258, 9.01, 20.504], [5.835, 12.364, 20.576], [5.072, 4.577, 20.536], [6.631, 7.911, 20.5], [6.207, 10.074, 21.953], [7.81, 1.201, 21.901], [5.454, 2.363, 21.915], [7.056, 5.745, 21.929], [-0.082, 8.983, 21.924], [1.494, 12.305, 21.916], [0.768, 4.672, 21.958], [2.288, 7.876, 21.843], [3.855, 11.175, 21.958], [3.109, 3.529, 21.934], [4.657, 6.801, 21.837], [8.197, 11.218, 23.538], [1.117, 2.338, 23.416], [7.423, 3.484, 23.465], [0.363, 6.856, 23.668], [1.887, 10.072, 23.592], [3.492, 1.198, 23.458], [2.753, 5.83, 23.704], [4.192, 8.879, 23.646], [5.87, 12.38, 23.533], [5.067, 4.645, 23.522], [6.599, 7.868, 23.623]]}}], "notes_on_the_results": {"notes": ["at hole barriers under −0.07 eV the Fermi level is inside r²SCAN's own valence band, whose holes may hold the barrier up", "in all of its cells the two crystals have mixed, so the interface isn't abrupt: the barrier there is that of the mixed layer found, and not of the contact's own crystal and face, and the interface energy includes the heat of that reaction, as far as this thin cell and short search let it go", "the search could add or remove atoms at the chemical potentials given, as if from a reservoir, and the interface energy includes what that gained; had the two crystals been their only source, with pure elements left over, the same cells would give 1.08 J/m², or less if those elements reacted in turn", "the calculated gap is 0.2 to 0.4 eV narrower than the measured one"]}, "run_times": ["structure search with the learned potential PET-MAD, 2 runs (157 to 214 atoms): 607 to 1,696 s each on 16 vCPUs (AMD EPYC, Intel Xeon).", "r²SCAN relaxation in our DFT code (157 atoms): 239 s on 16 vCPUs (AMD EPYC).", "r²SCAN single point in our DFT code (157 atoms): 905 s on 60 vCPUs (Intel Xeon).", "r²SCAN relaxation in our DFT code (214 atoms): 378 s on 60 vCPUs (Intel Xeon).", "r²SCAN single point in our DFT code (214 atoms): 458 s on 60 vCPUs (Intel Xeon)."]}